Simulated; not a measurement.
{"formula": "Ca2Ir3ZnGa4", "space_group": "P-4m2", "property": "electric field gradients and quadrupole couplings", "method": {"name": "r²SCAN", "program": "dft", "known_error": "These runs use's own PAW data, which differ from the ground state's."}, "notes": ["The gradients are for atoms at rest. Vzz is the tensor's principal value of largest size. A coupling is the size of eQVzz/h, for the isotope's tabulated quadrupole moment Q (Stone, IAEA, INDC(NDS)-0833, 2021). A site's number counts its element's sites in the structure's order.", "Spin–orbit coupling is left out, which can move the gradients at and beside Ir. In our tests it moved some heavy elements' by next to nothing, and Bi's in Bi₂Se₃ by over half."], "caution": "Some of these results are doubtful; see the notes after them.", "structure": {"cell": {"a": 4.103, "c": 10.791}, "sites": [["Ca", "2g", 0, 0.5, 0.2567], ["Ir", "1a", 0, 0, 0], ["Ir", "2g", 0, 0.5, 0.6344], ["Zn", "1b", 0.5, 0.5, 0], ["Ga", "1c", 0.5, 0.5, 0.5], ["Ga", "1d", 0, 0, 0.5], ["Ga", "2g", 0, 0.5, 0.8639]], "relaxed_in": "r²SCAN", "starting_structure": "a calculated one from the Alexandria database"}, "values": {"sites": {"Ca": {"Vzz_1e21_V_per_m2": 2.1, "asymmetry": 0.25, "isotope": "43Ca", "quadrupole_coupling_size_MHz": 2.07, "highest_NQR_line_MHz": 0.441}, "Ir1": {"Vzz_1e21_V_per_m2": -6.18, "asymmetry": 0.0, "Vzz_axis": "along c", "isotope": "191Ir", "quadrupole_coupling_size_MHz": 122, "highest_NQR_line_MHz": 61.0}, "Ir2": {"Vzz_1e21_V_per_m2": -14.0, "asymmetry": 0.15, "Vzz_axis": "along c (towards a neighbouring Ga)", "isotope": "191Ir", "quadrupole_coupling_size_MHz": 276, "highest_NQR_line_MHz": 138}, "Zn": {"Vzz_1e21_V_per_m2": 4.9, "asymmetry": 0.0, "isotope": "67Zn", "quadrupole_coupling_size_MHz": 14.4, "highest_NQR_line_MHz": 4.33}, "Ga1": {"Vzz_1e21_V_per_m2": -1.59, "asymmetry": 0.0, "isotope": "69Ga", "quadrupole_coupling_size_MHz": 6.56, "highest_NQR_line_MHz": 3.28}, "Ga2": {"Vzz_1e21_V_per_m2": -2.49, "asymmetry": 0.0, "isotope": "69Ga", "quadrupole_coupling_size_MHz": 10.3, "highest_NQR_line_MHz": 5.14}, "Ga3": {"Vzz_1e21_V_per_m2": 8.03, "asymmetry": 0.51, "isotope": "69Ga", "quadrupole_coupling_size_MHz": 33.2, "highest_NQR_line_MHz": 17.3}}}, "ground_state": {"method": "r²SCAN", "program": "dft", "energy_above_hull_meV_per_atom": 46, "magnetic_order": "none"}, "notes_on_the_results": {"notes": ["At Ir1, a coarser mesh of k-points changes the gradient by 7%.", "By Löwdin's projections in the DFT code, Ir1's d orbitals hold 8.22 electrons, and dxy + dx²−y² − (dxz + dyz)/2 − dz² is −0.11, with z along the axis of Vzz; Ir2's d orbitals hold 8.24 electrons, and dxy + dx²−y² − (dxz + dyz)/2 − dz² is +0.10, with z along the axis of Vzz. These counts move charge from anions to cations, so they compare only between sites with like neighbours, and to about 0.03 electron. A positive imbalance makes Vzz more positive, but uneven p orbitals, which aren't counted, often outweigh it.", "The gradient at Ir1 and Ir2 is less sure than the known error says.", "At Ca, Zn, Ga1, Ga2 and Ga3, a coarser mesh of k-points may change the gradient by up to a quarter, or by 0.04 × 10²¹ V/m² where it is small."]}, "run_times": {"this_property": ["r²SCAN single point with electric field gradients (10 atoms, 2,250 k-points): 2.4 min on 4 vCPUs (Intel Xeon).", "r²SCAN single point with electric field gradients on a coarser k-mesh as a check (10 atoms, 968 k-points): 63 s on 4 vCPUs (Intel Xeon).", "r²SCAN single point (10 atoms, 486 k-points): 52 s on 4 vCPUs (AMD EPYC).", "Together these used 17 vCPU-minutes."]}}